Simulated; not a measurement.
{"formula": "Ba2RhPd3Sn4", "space_group": "P-4m2", "property": "orbital make-up of the electronic states", "method": {"name": "r²SCAN, with Löwdin's projections of the states", "program": "our DFT code", "known_error": "In our tests on 61 crystals, our DFT code and VASP agreed within 0.05 eV on a centre and 1 point on a share nine times in ten, but another choice of orbitals often changes a share by 10 to 60% of itself, and typically moves a centre by 0.1 eV, or by 0.3 for an early metal's d and 0.7 for a metal's p."}, "notes": ["Our DFT code projects the states on free atoms' orbitals, made orthogonal by Löwdin's method, and our own script averages over energy, so counts and shares are approximate.", "A shell's centre is the mean energy of the middle 80% of its filled states, over all its element's atoms, and its marks are the means around their 10% and 90% points. Its count includes its share of the bonds, so a formally empty shell has one too.", "Energies are from the Fermi level, and states are counted down to −12 eV, or −17 for Ba 5p, Sn 5s and Sn 5p. A shell may have gaps between its marks, so its centre is a mean and needn't be a level. Weight in a distant band can pull a mark far out, and the centre too.", "Densities of states are of both spins, and are converged to about 5%, except beside narrow peaks and in dips. Those at the Fermi level are averaged over about 0.1 eV, so beside a steep edge they take in its tail.", "The rest of the states lies in shells that aren't named, such as most elements' outer s, or in no orbital, as between the atoms. Most metals' empty p shells aren't projected on, so their neighbours' counts and shares take in part of that weight.", "The empty d shell of Ba is projected on for the shares, and not for the counts.", "The d shell of Ba is wide enough to take in part of the neighbours' states, so its weight at the Fermi level can be too high.", "These states are calculated without spin–orbit coupling, which would split Ba 5p and Sn 5p."], "values": {"filled_shells": {"Ba 5p": {"electrons_per_atom": 6.0, "centre_eV": -13.47, "lower_mark_eV": -13.6, "upper_mark_eV": -12.7}, "Rh 4d": {"electrons_per_atom": 8.6, "centre_eV": -2.13, "lower_mark_eV": -3.6, "upper_mark_eV": -0.9}, "Pd 4d": {"electrons_per_atom": 9.4, "centre_eV": -3.16, "lower_mark_eV": -4.2, "upper_mark_eV": -1.9}, "Sn 5s": {"electrons_per_atom": 1.5, "centre_eV": -7.39, "lower_mark_eV": -8.9, "upper_mark_eV": -2.3}, "Sn 5p": {"electrons_per_atom": 2.9, "centre_eV": -2.65, "lower_mark_eV": -5.5, "upper_mark_eV": -0.4}}, "states_at_the_fermi_level_per_eV_per_atom": 0.57, "mean_states_per_eV_per_atom_in_ranges_from_the_fermi_level": {"−1.5 to 0 eV": 0.56, "−0.3 to 0 eV": 0.58, "0 to 0.3 eV": 0.54, "0 to 1.5 eV": 0.48}, "shares_at_the_fermi_level_percent": {"Sn 5p": 43, "Ba 5d": 18, "Rh 4d": 15, "Pd 4d": 14, "Sn 5s": 4, "the rest": 7}, "states_at_the_fermi_level_per_eV_per_atom_of_its_element": {"Ba 5d": 0.5, "Rh 4d": 0.85, "Pd 4d": 0.27, "Sn 5s": 0.054, "Sn 5p": 0.61}}, "structure": {"cell": {"a": 4.719, "c": 10.89}, "sites": [["Ba", "2g", 0, 0.5, 0.2454], ["Rh", "1a", 0, 0, 0], ["Pd", "1b", 0.5, 0.5, 0], ["Pd", "2g", 0, 0.5, 0.6298], ["Sn", "1c", 0.5, 0.5, 0.5], ["Sn", "1d", 0, 0, 0.5], ["Sn", "2g", 0, 0.5, 0.8852]], "relaxed_in": "r²SCAN", "starting_structure": "a calculated one from the Alexandria database"}, "ground_state": {"method": "r²SCAN", "program": "our DFT code", "energy_above_hull_meV_per_atom": 13, "magnetic_order": "none"}, "notes_on_the_results": {"notes": ["Within 1.5 eV of the Fermi level the density of states, per eV and atom and averaged over about 0.1 eV, is highest (0.69) at −0.35 eV. Within 1.5 eV of the Fermi level it is lowest (0.35) at the upper end of that range."]}, "run_times": {"this_property": ["Our DFT code, r²SCAN single point with density of states, 2 runs (10 atoms, 256 k-points, 1,176-point k-mesh for the density of states): 35 to 37 s each on 16 vCPUs (AMD EPYC).", "Of these, the runs added for the analysis of the shells (methods run: r²SCAN) used 9.9 vCPU-minutes.", "Of these, the runs added for the analysis of the Fermi level (methods run: r²SCAN) used 9.3 vCPU-minutes.", "A calculation may also rest on runs that weren't added for it."]}}